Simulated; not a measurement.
{"formula": "LaPdAu4", "space_group": "P-6m2", "property": "phonon-limited electrical resistivity", "method": {"name": "Harmonic phonons and their coupling to the electrons by linear response in PBEsol, with spin–orbit coupling, and then the Boltzmann equation, whose result our own script scales to the converged plasma energy", "program": "dft", "known_error": "In our tests on 16 heavy metals it gave 0.6 to 1.3 times the measured resistivities, and typically 0.85 times."}, "notes": ["The mesh of phonons stands for a supercell 14 Å wide. The electrons' smearing of 0.4 eV, with which the phonons were calculated, can hide a weak charge-density wave. For the sums over the Fermi surface, the phonons and their coupling were interpolated onto a much denser mesh.", "The resistivity that is given without an axis is the inverse of the conductivity's mean over directions, the mean free path is a mean too, and the plasma energy a root mean square.", "In our tests on 19 superconductors, which were without spin–orbit coupling, λ in PBEsol missed the value inferred from experiment by a factor of 1.4 on average.", "It's in PBEsol since we don't run r²SCAN's linear response with spin–orbit coupling."], "caution": "Some of these results are doubtful; see the notes after them.", "values": {"resistivity_300K_microohm_cm": 29, "resistivity_by_axis_300K_microohm_cm": {"a": 41, "c": 18}, "resistivity_rise_300K_percent_per_K": 0.34, "resistivity_77K_microohm_cm": 6.6, "resistivity_of_8nm_wire_along_best_of_three_axes_300K_microohm_cm": 29, "current_weighted_mean_free_path_300K_nm": 6.4, "drude_lifetime_300K_fs": 11, "electronic_thermal_conductivity_by_wiedemann_franz_300K_W_per_m_K": 25, "plasma_energy_eV": 4.0, "plasma_energy_by_axis_eV": {"a": 3.4, "c": 4.9}, "root_mean_square_fermi_speed_1e6_m_per_s": 0.53, "states_of_both_spins_at_fermi_level_per_eV_per_atom": 0.42, "electron_phonon_coupling_lambda": 0.4, "transport_electron_phonon_coupling": 0.39, "phonon_energy_below_which_half_of_the_transport_coupling_lies_meV": 6.5, "phonon_energy_below_which_half_of_the_resistivity_at_77K_lies_meV": 6.2}, "structure": {"cell": {"a": 5.529, "c": 4.638}, "sites": [["La", "1a", 0, 0, 0], ["Pd", "1c", "1/3", "2/3", 0], ["Au", "1e", "2/3", "1/3", 0], ["Au", "3k", 0.4989, 0.5011, 0.5]], "relaxed_in": "r²SCAN", "starting_structure": "a calculated one, made by putting other elements into a structure from the Materials Project or the Crystallography Open Database and relaxing it with the learned potential PET-OMat"}, "ground_state": {"method": "r²SCAN", "program": "dft", "energy_above_hull_meV_per_atom": 60, "magnetic_order": "none"}, "notes_on_the_results": {"notes": ["The values aren't for the structure given, but for the one to which it relaxes again in PBEsol without spin–orbit coupling, where its volume is 2.9% smaller.", "In μΩ cm, the resistivity is 1207 times the transport coupling, λ_tr, over the square of the plasma energy in eV, times 0.99 for how fully 300 K excites the phonons, and times 0.97 for the rest: the current favours the states that scatter least, and the bands change within kT of the Fermi level. The rise with temperature and the value at 77 K are by Ziman's formula, which at 77 K lay 10 to 80% above the full Boltzmann equation in our tests.", "The wire is a square one along c, the best of three directions at right angles, whose walls scatter every electron diffusely. Wires in other directions may differ: in our two tests on cubic metals, they gave up to 7% more in NiAl, and about twice as much in ReO₃.", "The mean free path isn't scaled to the converged plasma energy, and its convergence with the mesh for the Fermi surface wasn't checked. With an eighth of the points on the mesh for the Fermi surface, the resistivity comes out within 1%, and the wire's differs by under 1%. The full mesh's density of states is within 3% of the converged one. The phonons' own mesh wasn't refined. The phonons were calculated directly at none of the wavevectors that would double the primitive cell, so an instability there could be missed."]}, "run_times": {"this_property": ["PBEsol single point, 2 runs (6 atoms): 5 s (80 k-points) and 13 s (891 k-points) on 4 vCPUs (Intel Xeon).", "PBEsol relaxation (6 atoms, 392 k-points, 5 steps): 16 s on 4 vCPUs (Intel Xeon).", "PBEsol+SOC DFPT electron–phonon coupling with its ground state, Boltzmann resistivity and Eliashberg equations (6 atoms, 6×6×6 k-mesh, 3×3×3 q-mesh, 18×18×18 fine k- and q-mesh): 22 min on 60 vCPUs (Intel Xeon).", "Together these used 22 vCPU-hours."]}}